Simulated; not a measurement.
{"formula": "NaLi4I5", "space_group": "I4/mmm", "property": "refractive index and optical absorption", "method": {"name": "r²SCAN with spin–orbit coupling, by independent particles, with the shift that would give HSE06's gap without the coupling, and without excitons, local fields or phonons", "program": "dft", "known_error": "In our tests it missed 15 measured gaps of compounds of Tl, Pb or Bi by 0.4 eV on average, mostly too low, and eight refractive indices were 4% too high."}, "notes": ["Each transition is smeared by 0.1 eV, which limits how well an onset is placed.", "The onsets rest on HSE06's gap, which is too narrow in such halides, and leave out excitons, which lower a real edge and so take back part of that error. In our tests on five, that gap lay from 1.5 eV under the measured edge of absorption to 0.3 above it.", "The remaining notes are on the crystal's structure and ground state.", "The gap of a halide in r²SCAN+rVV10 is typically 25 to 35% too narrow, by our tests.", "With spin–orbit coupling a gap in r²SCAN+rVV10 is usually too narrow, so it needn't be nearer the real one than the gap without."], "structure": {"cell": {"a": 4.303, "c": 30.162}, "sites": [["Na", "2a", 0, 0, 0], ["Li", "4e", 0, 0, 0.2014], ["Li", "4e", 0, 0, 0.3969], ["I", "2b", 0, 0, 0.5], ["I", "4e", 0, 0, 0.1043], ["I", "4e", 0, 0, 0.2989]], "relaxed_in": "r²SCAN+rVV10", "starting_structure": "a calculated one from the Alexandria database"}, "values": {"refractive_index_at_long_wavelengths": 1.98, "electronic_permittivity": 3.92, "refractive_index_at_589_nm": 2.04, "birefringence_at_long_wavelengths": 0.001, "birefringence_at_589_nm": 0.001, "abbe_number": 24, "onset_of_direct_absorption_at_1_per_μm_eV": 4.87, "onset_above_band_gap_eV": 0.06, "onset_of_direct_absorption_at_10_per_μm_eV": 5.51, "direct_absorption_at_589_nm_per_μm": 0, "efficiency_of_an_ideal_solar_cell_0.5_μm_thick_by_direct_absorption_percent": 0.0}, "ground_state": {"method": "r²SCAN+rVV10", "program": "dft", "energy_above_hull_meV_per_atom": 11, "magnetic_order": "none"}, "notes_on_the_results": {"notes": ["Every transition is moved up by 0.17 eV, which without the coupling would make the least direct gap 5.15 eV, as in HSE06. The coupling narrows r²SCAN's least direct gap by 0.34 eV, to 4.64 eV, which the shift makes 4.81 eV. It narrows r²SCAN's band gap by 0.34 eV, and the same change turns the 5.15 eV in HSE06 into 4.81 eV.", "The polarisations' onsets lie close together: their spread, from where one reaches 1 per μm to where all do, is 0.03 eV.", "Up to 12 eV, the mean ε₂, smoothed by 0.1 eV, has a peak of 12 at 6.7 eV.", "Without the coupling, by the same functional and shift, absorption would reach 1 per μm at 5.18 eV, which is 0.03 eV above its band gap of 5.15 eV; the index at 589 nm would be 2.03; the Abbe number would be 24.7; a film's efficiency would be 0.0%."]}, "run_times": {"this_property": ["r²SCAN single point, 2 runs (10 atoms): 9 s (49 k-points) and 13 s (144 k-points) on 4 vCPUs (Intel Xeon).", "r²SCAN single point with band energies, 3 runs (10 atoms, 49 k-points): from 11 s (bands at 11 k-points) to 28 s (bands at 33 k-points) on 4 vCPUs (Intel Xeon), summing to 51 s.", "HSE06 single point with band energies (10 atoms, 25 k-points, bands at 6 k-points): 16 s on 16 vCPUs (Intel Xeon).", "r²SCAN+SOC single point with band energies (10 atoms, 49 k-points, with a search for the band edges over many further k-points): 22 s on 16 vCPUs (Intel Xeon).", "r²SCAN+SOC single point with independent-particle optics (10 atoms, 81 k-points, 5,184-point k-mesh for the optics, 206 bands): 8.8 min on 16 vCPUs (Intel Xeon).", "r²SCAN single point with independent-particle optics (10 atoms, 81 k-points, 5,184-point k-mesh for the optics, 103 bands): 51 s on 16 vCPUs (Intel Xeon).", "r²SCAN single point with independent-particle optics (10 atoms, 81 k-points, 103 bands, k·p interpolation between the k-points): 1.7 min on 4 vCPUs (Intel Xeon).", "Together these used 2.9 vCPU-hours."]}}